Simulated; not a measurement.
{"formula": "LaPtSb", "space_group": "P3m1", "property": "band gap", "method": {"name": "HSE06, without phonons or spin–orbit coupling, but for the values that name the coupling", "program": "our DFT code", "known_error": "In our tests HSE06 closed several narrow gaps, of up to 0.3 eV, and an optical one of 0.75 eV. A zero can also be false where the real crystal has a lower symmetry."}, "caution": "The crystal's structure or ground state is in some doubt; see the notes after the results.", "structure": {"cell": {"a": 4.55, "c": 4.227}, "sites": [["La", "1a", 0, 0, 0], ["Pt", "1b", "1/3", "2/3", 0.4588], ["Sb", "1c", "2/3", "1/3", 0.5103]], "relaxed_in": "r²SCAN+rVV10", "starting_structure": "a calculated one from the Alexandria database"}, "values": {"band_gap_eV": 0.0, "band_gap_with_spin_orbit_eV": 0.0}, "ground_state": {"method": "r²SCAN+rVV10", "program": "our DFT code", "energy_above_hull_meV_per_atom": 14, "band_gap_eV": 0.0, "band_gap_with_spin_orbit_eV": 0.0, "magnetic_order": "none"}, "repeats": [{"of": "relaxation and ground state", "report": ["VASP relaxed LaPtSb again in r²SCAN+rVV10, from our DFT code's structure but with its own starting spins, with VASP's own PAW files and energies of the elements. Our DFT code's values are in brackets.", "It has space group P3m1, with a = 4.555 Å (4.550 Å), c = 4.227 Å (4.227 Å), and no atom shifted by more than 0.001 Å within the cell.", "Formation energy: −1.312 eV per atom (−1.311).", "Volume: 25.32 Å³ per atom (25.26).", "Gap in HSE06: 0.00 eV (0.00).", "Gap in r²SCAN+rVV10: 0.00 eV (0.00)."], "run_times": {"this_calculation": ["The learned potential PET-OMat, finite-difference Hessian to precondition DFT's relaxation, 2 runs (3 atoms): 11 to 12 s each on 4 vCPUs (AMD EPYC).", "Our DFT code, HSE06 single point with band energies (3 atoms, 48 k-points, bands at 2 k-points): 8 s on 16 vCPUs (Intel Xeon)."]}}, {"of": "HSE06 with spin–orbit coupling", "report": ["HSE06 with spin–orbit coupling couldn't be repeated in VASP, which repeats only a gap that is there both with the coupling and without it."]}], "notes_on_the_results": {"notes": ["When HSE06 is made self-consistent with spin–orbit coupling, there is still no gap.", "The remaining notes are on the crystal's structure and ground state.", "The crystal lies 14 meV per atom above another structure of this formula, one built by analogy with a form of PrPtSb, in space group P6_3mc."]}, "run_times": {"this_property": ["Our DFT code, HSE06 single point with band energies (3 atoms, 243 k-points, bands at 4 k-points): 14 s on 16 vCPUs (AMD EPYC).", "Our DFT code, r²SCAN+SOC single point with band energies (3 atoms, 486 k-points, with a search for the band edges over many further k-points): 23 s on 4 vCPUs (Intel Xeon).", "Our DFT code, HSE06+SOC single point with band energies (3 atoms, 243 k-points, bands at 2 k-points): 75 s on 16 vCPUs (AMD EPYC).", "Our DFT code, r²SCAN single point, 2 runs (3 atoms): 5 s (150 k-points) and 29 s (3,600 k-points) on 4 vCPUs (Intel Xeon).", "Our DFT code, r²SCAN single point with band energies (3 atoms, 675 k-points, bands at 392 k-points): 13 s on 4 vCPUs (AMD EPYC).", "Together these used 28 vCPU-minutes."]}}